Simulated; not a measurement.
{"step": "Ge–H → bare Ge + H in a nearby bond, in a cell of charge +1", "site": "a dangling bond on Ge, backed by two Ge and one O", "place": "0.9 Å into the Ge from interface 1, Ge(001) under GeO₂", "stack": "GeO₂ on Ge(001)", "series": ["H that leaves one passivated site, to end in a nearby bond (at H99, a dangling bond on Ge, backed by two Ge and one O) in a stack of GeO₂ on Ge(001), by the charge", "the step X–H → bare X + H in a nearby bond, in a cell of charge +1 (X is the site's own atom), at the dangling bonds in a stack of GeO₂ on Ge(001)"], "model": "The clean cell has 193 atoms and is 11.4 × 11.4 Å in the plane. It repeats 18 Å of Ge and 11 Å of amorphous GeO₂, with no vacuum. In the plane the Ge has r²SCAN's lattice constant (a = 5.677 Å). The film is one small, fully bonded network of about 3.6 g/cm³, which stands in for the glass. The channel's atoms with one, two and three bonds to O number 4, 4 and 0 at interface 1, and 1, 4 and 3 at interface 2. The cell is one of 48 networks that were annealed by switching bonds under a model of springs, with six H atoms on chosen sorts of site. The learned potential PET-MAD relaxed the lowest, and r²SCAN chose among eight for a low energy, a clean gap, a small field in the channel and a usual density. The cell was aged until 47 anneals and pushes with PET-MAD proposed nothing that r²SCAN put 0.01 eV lower. r²SCAN then relaxed its atoms and its period. A real interface has many local structures, and this is only one.", "method": "Plane-wave PAW DFT in our DFT code, with waves that fade out about a cutoff of 510 eV and end at 561, the one k-point (¼, ¼, ¼) and 0.01 eV of Gaussian smearing. A model of springs sketched routes for this step, with its possible partners and the sides from which they meet. PET-MAD and another learned potential followed those, and proposed 2 routes. The meta-GGA r²SCAN took a single point at each one's top, and relaxed the ends of each, with all atoms free in a fixed lattice. It ran a climbing-image nudged elastic band of five inner images on 1 of them. The screened hybrid HSE06 then relaxed that route's ends and band again. The values in the double range-separated hybrid HISS are single points on HSE06's structures. A charge's periodic images are removed by this study's own solution of Komsa and Pasquarello's model for layered dielectrics. A band edge is the bulk's in the same functional, lined up by the potential in its layer. Every functional's start, top and end were solved with a search for lower electronic states. This is one step at one site of one model, and another mechanism can be lower. The energies have no vibrations, tunnelling or temperature.", "known_errors": "Against 10 measured activation energies of H₂'s reaction with dangling bonds and of the H's loss, with zero-point terms, HSE06 was 0.35 eV off on average (16% of their size). That missed our marks, but beat predicting no change between like cases. The others' mean misses were: HISS 0.36 eV (17%), r²SCAN 0.39 eV (18%). At the Si and Ge of a channel, its barriers counted from H₂ in the gas were on average 0.33 eV too low (21%), and its energies to free an H atom 0.48 eV too high (18%). Some of the measured barriers count from H₂ dissolved in the oxide, which could move that first error by 0.1 eV (6%) either way. Those are all in Si, SiGe, SiC or SiO₂, and no other material's, passivant's or step's energy was checked. This stack's HSE06 barrier for holes from Ge into amorphous GeO₂, as a mean over its interfaces, is 0.64 eV (16%) under the median of 3 laboratories' measurements, which span 0.9 eV. In 162 cases drawn at random, a wider search from another seed found a top over 0.1 eV lower in r²SCAN for 11, by up to 1.05 eV (65% of its barrier). In 124 cases, VASP's r²SCAN barrier on the same structures differed by 0.01 eV on average (0.9%).", "notes": ["In r²SCAN the path passes a well of at least 0.24 eV, so it is more than one step, and only one of its tops was climbed.", "In r²SCAN throughout the step a carrier stays in the stack's own bands, or on atoms further from the site, so the reacting atoms have another charge than the cell's, and the energies have no correction.", "In HSE06 and HISS the start has a hole in the stack's own bands, or on atoms further from the site. Its energy then may depend on this thin cell, so no barrier or reaction energy uses it.", "In HSE06 and HISS the end has a hole in the stack's own bands, or on atoms further from the site. Its energy then may depend on this thin cell, so no barrier or reaction energy uses it."], "conventions": "The reaction energy is the end's less the start's. Each is this route's own local minimum, with the reactants or the products side by side, and their lowest form can lie well under it. Atoms keep their numbers in the clean stack, but for added ones and the site's own H, which follow those, and z runs across the layers. Each near atom is given in one periodic image, so a bond may cross the cell's edge. An IAO charge is an atom's charge in our DFT code's intrinsic atomic orbitals. This thin cell's gap is wider than the bulk's, so it can hold a carrier on atoms that it would leave in a thick layer.", "bonds_in_HSE06": {"broken": ["Ge81–Ge90", "Ge91–H194"], "formed": ["Ge81–H194", "Ge90–H194"]}, "barrier_eV": {"r²SCAN": 1.8}, "reverse_barrier_eV": {"r²SCAN": 0.56}, "reaction_energy_eV": {"r²SCAN": 1.24}, "eV over the neutral passivated site alone and a hole at the valence edge of Ge": {"top": {"HSE06": 2.19, "HISS": 2.47}}, "paths": {"HSE06": {"distance_along_it_angstrom": [0.0, 1.03, 2.32, 3.01, 4.06, 4.85, 5.72], "uncorrected_energy_eV": [0.0, 0.53, 1.0, 0.84, 1.82, 1.46, 1.31], "lengths_angstrom": {"Ge81–Ge90": [2.48, 2.51, 2.46, 2.46, 2.93, 3.28, 3.28], "Ge81–H194": [3.3, 2.63, 1.62, 1.59, 1.59, 1.7, 1.71], "Ge90–H194": [4.0, 3.25, 2.9, 2.88, 1.99, 1.65, 1.67], "Ge91–H194": [1.51, 1.51, 1.81, 1.86, 2.41, 2.99, 3.5]}}, "r²SCAN": {"distance_along_it_angstrom": [0.0, 0.97, 2.05, 2.7, 3.75, 4.69, 5.43], "uncorrected_energy_eV": [0.0, 0.6, 1.02, 0.78, 1.8, 1.33, 1.24], "lengths_angstrom": {"Ge81–Ge90": [2.48, 2.51, 2.45, 2.46, 2.89, 3.32, 3.28], "Ge81–H194": [3.31, 2.65, 1.74, 1.6, 1.59, 1.7, 1.7], "Ge90–H194": [3.99, 3.13, 2.8, 2.87, 1.96, 1.64, 1.68], "Ge91–H194": [1.51, 1.52, 1.74, 1.85, 2.39, 3.11, 3.47]}}}, "hydrogen's_vibrations_in_r²SCAN": {"moving_atoms_with_all_others_held": ["H194"], "harmonic_modes_per_cm": {"start": [584, 664, 2209], "top": ["487i", 560, 1784], "end": [577, 713, 1703]}, "zero_point_energy_to_add_eV": {"barrier": {"H": -0.069, "D": -0.049}, "reverse_barrier": {"H": -0.04, "D": -0.028}, "reaction_energy": {"H": -0.029, "D": -0.02}}}, "rates": {"about": "Estimates as (kT/h) exp(−barrier/kT), with any zero-point term above, and with no entropy or tunnelling. They are for atoms that already lie as at that end, so the supply of a reactant isn't in them. A barrier under 0.15 eV has none, nor has a path with no top between its ends, or an end that is held or that lies over a dip. The isotope ratio is from the harmonic partition functions of the modes above. An error of 0.1 eV is a factor of 18 at 125 °C, and of 6 at 400 °C.", "forward at 125 °C": {"log10_per_second": {"r²SCAN": -9.0}, "rate_over_that_with_D_for_every_moving_H": 2.0}, "forward at 400 °C": {"log10_per_second": {"r²SCAN": 0.2}, "rate_over_that_with_D_for_every_moving_H": 1.7}, "reverse at 125 °C": {"log10_per_second": {"r²SCAN": 6.3}, "rate_over_that_with_D_for_every_moving_H": 1.5}, "reverse at 400 °C": {"log10_per_second": {"r²SCAN": 9.3}, "rate_over_that_with_D_for_every_moving_H": 1.5}}, "electrons_in_HSE06": {"gap of Ge, eV": 0.67, "start": {"iao_charges": {"H194": -0.03, "Ge91": 0.63, "Ge81": -0.11, "Ge90": 0.95}, "hirshfeld_spins": {"Ge73": 0.01, "Ge37": 0.01, "Ge50": 0.01, "Ge51": 0.01}}, "top": {"iao_charges": {"H194": 0.0, "Ge91": 0.61, "Ge81": 0.02, "Ge90": 0.98}, "hirshfeld_spins": {"Ge81": 0.1, "Ge88": 0.08, "Ge90": 0.07, "Ge96": 0.06}, "localised orbitals over the valence edge of Ge": [{"eV": -0.13, "spin": "down", "filling": 0.0, "largest_shares": {"Ge81": 0.08, "Ge88": 0.07, "Ge96": 0.06, "Ge90": 0.05}}]}, "end": {"iao_charges": {"H194": -0.14, "Ge91": 0.5, "Ge81": 0.1, "Ge90": 1.1}, "hirshfeld_spins": {"Ge88": 0.01, "Ge71": 0.01, "Ge78": 0.01, "Ge37": 0.01}}}, "ends_in_HSE06": {"start": [{"atom": "H194", "bonds_angstrom": {"Ge91": 1.509}}, {"atom": "Ge91", "bonds_angstrom": {"H194": 1.509, "O165": 1.759, "Ge81": 2.438, "Ge88": 2.46}, "bond_angles_degrees": [104.0, 104.0, 107.0, 109.1, 111.3, 120.3]}, {"atom": "Ge81", "bonds_angstrom": {"Ge91": 2.438, "Ge76": 2.441, "Ge73": 2.45, "Ge90": 2.478}, "bond_angles_degrees": [102.5, 102.8, 109.6, 110.2, 114.4, 117.9]}, {"atom": "Ge90", "bonds_angstrom": {"O158": 1.762, "O170": 1.776, "Ge81": 2.478, "Ge82": 2.482}, "bond_angles_degrees": [104.5, 108.1, 109.7, 109.8, 110.4, 114.2]}], "end": [{"atom": "H194", "bonds_angstrom": {"Ge90": 1.67, "Ge81": 1.709}, "bond_angles_degrees": [151.8]}, {"atom": "Ge91", "bonds_angstrom": {"O165": 1.795, "Ge81": 2.591, "Ge88": 2.662}, "bond_angles_degrees": [79.5, 88.4, 92.1]}, {"atom": "Ge81", "bonds_angstrom": {"H194": 1.709, "Ge76": 2.453, "Ge73": 2.462, "Ge91": 2.591}, "bond_angles_degrees": [91.8, 92.6, 107.1, 109.1, 116.3, 129.3]}, {"atom": "Ge90", "bonds_angstrom": {"H194": 1.67, "O158": 1.741, "O170": 1.743, "Ge82": 2.464}, "bond_angles_degrees": [95.4, 98.8, 105.3, 107.1, 120.6, 124.0]}]}, "near_atoms_in_HSE06_angstrom": {"start": {"H194": [-1.19, 1.49, 1.38], "Ge81": [-0.16, -0.02, -1.37], "Ge90": [1.55, -1.11, 0.06], "Ge91": [-1.78, 1.13, 0.04], "O158": [0.76, -1.68, 1.52], "O170": [2.72, 0.11, 0.63], "O165": [-3.04, -0.04, 0.43], "Ge76": [1.19, 1.46, -2.77], "Ge73": [-1.56, -1.45, -2.77], "Ge115": [0.84, -1.19, 3.2], "O148": [-0.65, -0.4, 3.59], "O145": [0.31, 3.28, 1.7], "O144": [2.09, 0.01, 3.4], "Ge95": [3.86, 1.32, 0.02], "Ge88": [-2.95, 2.83, -1.31], "Ge82": [2.74, -2.88, -1.21], "Ge92": [1.17, 4.26, 0.43], "Ge94": [-4.19, -1.26, -0.07], "O187": [-3.48, -0.16, 3.31], "O156": [-2.45, 3.35, 2.47], "Ge126": [-0.82, 3.84, 2.93], "Ge117": [-2.15, -0.26, 4.44], "Ge77": [4.07, -1.42, -2.71], "Ge70": [-3.03, 0.02, -4.12], "O134": [2.19, -4.42, 2.41]}, "top, those over 0.1 Å from the start": {"H194": [0.0, 0.0, 0.0], "Ge81": [-0.39, 0.26, -1.52], "Ge91": [-1.95, 1.17, 0.8], "O158": [0.86, -1.73, 1.52], "O165": [-3.04, -0.11, 0.25], "O145": [0.24, 3.22, 1.65], "Ge88": [-2.84, 2.74, -1.23], "Ge82": [2.75, -2.9, -1.31]}, "end, those over 0.1 Å from the start": {"H194": [0.68, -0.81, -0.86], "Ge81": [-0.5, 0.31, -1.41], "Ge90": [1.85, -1.3, 0.23], "Ge91": [-1.79, 1.14, 0.67], "O165": [-3.15, 0.0, 0.36], "Ge88": [-2.81, 2.74, -1.21], "Ge82": [2.86, -2.97, -1.27]}}, "run_times": ["r²SCAN relaxation in our DFT code (193 atoms): 119 s on 16 vCPUs (AMD EPYC).", "r²SCAN single point with a search for lower states in our DFT code, 4 runs (193 atoms): 159 to 491 s each on 16 vCPUs (AMD EPYC, Intel Xeon).", "sketches of the reaction's routes from a model of springs: 3 s on 2 vCPUs (Intel Xeon).", "searches for saddles and their ends with a learned potential, and not DFT (193 atoms): 26 s on one shared H100.", "r²SCAN single point in our DFT code, 2 runs (193 atoms): 99 to 285 s each on 16 vCPUs (AMD EPYC, AMD EPYC 9755).", "r²SCAN relaxation of a reaction's end in our DFT code, 4 runs (193 atoms): 223 to 476 s each on 16 vCPUs (AMD EPYC, AMD EPYC 9755, Intel Xeon).", "search of the reaction's routes with the learned potential PET-MAD (193 atoms): 390 s on 16 vCPUs (AMD EPYC).", "r²SCAN elastic band in our DFT code (193 atoms): 2,134 s on 32 vCPUs (Intel Xeon).", "HSE06 single point with a search for lower states in our DFT code, 3 runs (193 atoms): 978 to 2,282 s each on 32 vCPUs (AMD EPYC, AMD EPYC 9755, Intel Xeon).", "HSE06 relaxation in our DFT code (193 atoms): 317 s on 32 vCPUs (AMD EPYC).", "HSE06 single point with a search for lower states in our DFT code (193 atoms): 48 s on one H200.", "HSE06 relaxation of a reaction's end in our DFT code, 2 runs (193 atoms): 694 to 1,305 s each on 32 vCPUs (Intel Xeon).", "HSE06 elastic band in our DFT code (193 atoms): 287 s on one H100.", "HSE06 single point with a search for lower states in our DFT code, 2 runs (193 atoms): 46 to 47 s each on one H100.", "HISS single point with a search for lower states in our DFT code, 3 runs (193 atoms): 955 to 3,087 s each on 32 vCPUs (AMD EPYC, AMD EPYC 9755, Intel Xeon).", "HISS single point with a search for lower states in our DFT code (193 atoms): 60 s on one H200.", "r²SCAN displacements of hydrogen in our DFT code, 3 runs (193 atoms): 593 to 1,931 s each on 16 vCPUs (AMD EPYC, Intel Xeon)."]}